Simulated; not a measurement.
{"formula": "CsAgBi2O4", "space_group": "C2/m", "property": "Bader charges", "method": {"name": "r²SCAN+rVV10, with Bader's analysis of the density", "program": "our DFT code", "known_error": "In our tests on over 100 crystals, our DFT code's and VASP's mean charges of an element differed by 0.01 e in the median, and by about 0.3 e at most, in perchlorates, where our DFT code's match a calculation with all the electrons."}, "notes": ["A Bader charge is not an oxidation state: in a salt it's usually smaller, and in an alloy it also counts how the atoms share the space.", "Our own script averages the atoms' charges, and gives any maximum of the density on a bond between two like atoms of a non-metal or metalloid to those atoms.", "The values leave out spin–orbit coupling.", "The remaining notes are on the crystal's structure and ground state.", "r²SCAN+rVV10 puts Cu's and Ag's filled d levels too high, so such a compound's gap is typically 0.8 to 1.5 eV too narrow, and can close.", "With spin–orbit coupling a gap in r²SCAN+rVV10 is usually too narrow, so it needn't be nearer the real one than the gap without."], "structure": {"cell": {"a": 15.28, "b": 3.526, "c": 6.43, "beta": 101.59}, "sites": [["Cs", "2a", 0, 0, 0], ["Ag", "2d", 0, 0.5, 0.5], ["Bi", "4i", 0.2073, 0, 0.7654], ["O", "4i", 0.1989, 0, 0.0888], ["O", "4i", 0.3921, 0, 0.2576]], "relaxed_in": "r²SCAN+rVV10", "starting_structure": "a calculated one, made by putting other elements into a structure from the Materials Project or the Crystallography Open Database and relaxing it with the learned potential PET-OMat"}, "values": {"mean_charges_e": {"Cs": 0.83, "Ag": 0.43, "Bi": 1.8, "O": -1.22}, "mean_basin_volumes_Å3": {"Cs": 32.7, "Ag": 28.3, "Bi": 24.1, "O": 15.1}}, "ground_state": {"method": "r²SCAN+rVV10", "program": "our DFT code", "energy_above_hull_meV_per_atom": 62, "magnetic_order": "none"}, "run_times": {"this_property": ["Our DFT code, r²SCAN+rVV10 single point with Bader charges (8 atoms, 240 k-points): 32 s on 4 vCPUs (Intel Xeon)."]}}